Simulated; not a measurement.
{"formula": "AcPtPuO6", "space_group": "P-31c", "property": "refractive index and optical absorption", "method": {"name": "r²SCAN by independent particles, moved to HSE06's gap, without excitons, local fields, phonons or spin–orbit coupling", "program": "dft", "known_error": "We have no test on magnets, and in our tests on 54 other crystals with direct gaps over 1.2 eV, it missed the refractive index measured below the gap by 3% on average."}, "notes": ["Spin–orbit coupling, which is left out, splits a partly filled f shell, and may change the gap and this spectrum markedly.", "The onsets share the error of HSE06's gap. We have no test on such magnets, and in our tests on four magnetic dioxides of actinides HSE06 missed the measured gap by 0.3 eV on average.", "The remaining notes are on the crystal's structure and ground state.", "A partly filled 5f shell has several states in r²SCAN, and a calculation can end in one that is up to 0.1 eV per atom above the lowest, with another gap and another ranking of the magnetic orders.", "r²SCAN puts the filled 5f levels of plutonium too high and the empty ones too low, so the real gap may be much wider than r²SCAN's, as it was by 1.5 to 2 eV in our tests of three dioxides.", "r²SCAN can choose the wrong magnetic order, or give one to a crystal that really has none."], "caution": "Some of these results are doubtful; see the notes after them.", "structure": {"cell": {"a": 5.387, "c": 11.082}, "sites": [["Pt", "2c", "1/3", "2/3", 0.25], ["Ac", "2b", 0, 0, 0], ["Pu", "2d", "2/3", "1/3", 0.25], ["O", "12i", 0.0178, 0.3683, 0.1451]], "relaxed_in": "r²SCAN", "starting_structure": "a calculated one from the Alexandria database"}, "values": {"refractive_index_at_long_wavelengths": 2.2, "electronic_permittivity": 4.84, "refractive_index_at_589_nm": 2.3, "refractive_index_at_589_nm_by_polarisation": {"across c": 2.36, "along c": 2.16}, "birefringence_at_long_wavelengths": 0.156, "birefringence_at_589_nm": 0.199, "abbe_number": null, "onset_of_direct_absorption_at_1_per_μm_eV": 2.67, "onset_above_band_gap_eV": 0.02, "onset_of_direct_absorption_at_10_per_μm_eV": 3.49, "direct_absorption_at_589_nm_per_μm": 0, "efficiency_of_an_ideal_solar_cell_0.5_μm_thick_by_direct_absorption_percent": 7.0}, "ground_state": {"method": "r²SCAN", "program": "dft", "energy_above_hull_meV_per_atom": 84, "magnetic_order": "ferromagnetic", "kind_of_order_is_decided_in_this_method": false}, "notes_on_the_results": {"notes": ["Every transition is moved up by 1.64 eV, which makes the least direct gap 2.65 eV, as in HSE06. That is also its band gap.", "The transition across r²SCAN's least direct gap, at M, is forbidden or nearly so: its Kane energy 2|p|²/m is under 0.01 eV. The first transition at that point whose mean Kane energy is 1 eV or more lies 2.95 eV higher.", "The polarisations' onsets lie close together: their spread, from where one reaches 1 per μm to where all do, is 0.02 eV.", "Up to 10 eV, the mean ε₂, smoothed by 0.1 eV, has 6 peaks, of which the lowest in energy and the most prominent are 0.73 at 2.8 eV, 3.8 at 4.4 eV, 5.9 at 6.8 eV and 5.5 at 8.6 eV.", "The mean index rises by 0.1218 from 656 to 486 nm, for an Abbe number of 10.7, which doesn't count, since the crystal absorbs at or near those wavelengths.", "Sunlight (AM1.5G) offers 4.5 mA/cm² above the band gap of 2.65 eV, of which a film 500 nm thick on a mirror, with no reflection at its front, absorbs 3.2. With only the radiative loss of a perfect absorber with that gap, a film's efficiency would be 7.0%. That is as uncertain as the absorption near the edge.", "The shift exceeds the gap that it corrects, so the strength of the absorption near the edge is uncertain. Where that absorption is strong, the index is uncertain too, even at long wavelengths. In a magnet one shift for all transitions is crude, and those within an ion's own shell, which colour many such crystals, are missing. With Pu, spin–orbit coupling could lower the edge by anything from almost nothing to about 1.2 eV, and no value from this spectrum is corrected for that. If p, d or f levels of Pt and Pu form a band edge, spin–orbit coupling mixes them, which can brighten a weak or forbidden transition, though not one that parity forbids. r²SCAN misplaces the f levels of Pu, so the transitions from or to them are unreliable.", "The remaining notes are on the crystal's structure and ground state.", "The ground state's moments on plutonium are the spins alone, without the orbital moments that spin–orbit coupling brings. The real moments on plutonium, and their order, may be quite different, or they may vanish.", "The magnetic order is undecided, since the lowest states are too close to rank with confidence.", "The magnetic order is in doubt, since the runs that ranked the orders may have filled the orbitals differently."]}, "run_times": {"this_property": ["HSE06 single point with band energies, 2 runs (18 atoms, 32 k-points, bands at 1 k-point, spin-polarised): 1.9 to 3.8 min each on 32 vCPUs.", "PBEsol+U single point, 2 runs (18 atoms, 12 k-points, spin-polarised): 8 to 16 s each on 4 vCPUs (AMD EPYC).", "PBEsol+U search for the lowest filling of the orbitals (18 atoms, 12 k-points, spin-polarised, light settings): 4.0 min on 4 vCPUs (AMD EPYC).", "r²SCAN single point with independent-particle optics, 2 runs (18 atoms, 196 k-points, spin-polarised): 54 s (1 k-point for the optics, 82 empty bands) and 15 min (116 empty bands, k·p interpolation between the k-points) on 16 vCPUs (Intel Xeon).", "Together these used 7.7 vCPU-hours."]}}